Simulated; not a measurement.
{"formula": "PtSe2", "space_group": "R-3m", "property": "vacancy", "of": {"defect": "Se vacancy", "site": ["Se", "6c", 0, 0, 0.2132], "charge": 0}, "method": {"name": "r²SCAN+rVV10 supercell, relaxed in a fixed cell", "program": "dft", "known_error": "In 25 pure metals the vacancy's energy was 0.3 eV from the measured one on average and up to 1.1 eV off, and five vacancies other than O's in compounds with a gap were 0.2 to 1.1 eV too low; no alloy or metallic compound was checked, and of magnetic compounds only two oxides, whose O vacancies were 0.3 and 0.9 eV too high."}, "notes": ["It is in a supercell of 72 atoms that repeats every 12.4 Å.", "In the compound the chemical potential of Se is at most its element's, and wherever it is lower, the vacancy costs less by as much.", "Only the neutral defect was calculated, though in a crystal with a gap a charged one may cost less.", "An element's sites are numbered in the order in which the structure lists them.", "The values leave out spin–orbit coupling."], "caution": "The crystal's structure or ground state is in some doubt; see the notes after the results.", "structure": {"cell": {"a": 3.708, "c": 33.216}, "sites": [["Pt", "6c", 0, 0, 0.0804], ["Se", "6c", 0, 0, 0.2132], ["Se", "6c", 0, 0, 0.3745]], "relaxed_in": "r²SCAN+rVV10", "starting_structure": "a calculated one from the Open Quantum Materials Database"}, "values": {"formation_energy_with_its_atom_put_in_its_element_eV": 2.15, "the_same_with_no_atom_moved_eV": 2.26, "element_as": "trigonal Se (space group P3_121)", "change_of_net_moment_muB": 0.0}, "ground_state": {"method": "r²SCAN+rVV10", "program": "dft", "energy_above_hull_meV_per_atom": 5, "magnetic_order": "none"}, "notes_on_the_results": {"notes": ["Of the sites that DFT relaxed, the cheapest is Se1.", "Relaxing moves the nearest atoms: 3 Pt by under 0.01 Å on average.", "The crystal's gap in r²SCAN+rVV10 is 0.18 eV, and the vacancy leaves no level deep in it, and no free electrons or holes. Its filled levels lie in the valence band or near it, so any electrons that it frees lie that low, which doesn't rule out a deep donor.", "A learned potential (PET-OMat) gave DFT its first guesses, and found no other low minimum by pushing the atoms around this vacancy. Also relaxed: Se2, 0.02 eV higher (its largest move is Se's 0.06 Å).", "The remaining notes are on the crystal's structure and ground state.", "The crystal lies 5 meV per atom above another structure of this formula, a measured one (COD 1539198) in space group P-3m1.", "In r²SCAN+rVV10, a gap as narrow as this crystal's is often half the real one, or less."]}, "run_times": {"this_property": ["The learned potential PET-OMat, relaxations of a supercell with a vacancy (71 atoms, 2 defect positions): 26 s on 16 vCPUs (Intel Xeon).", "r²SCAN+rVV10 relaxation in a fixed cell, 3 runs (8 k-points): from 74 s (72 atoms, 4 steps) to 1.7 min (71 atoms, 5 steps) on 16 vCPUs (AMD EPYC), summing to 4.5 min.", "r²SCAN+rVV10 single point, 8 runs (71 atoms): from 46 s (8 k-points) to 2.5 min (8 k-points, spin-polarised) on 16 vCPUs (AMD EPYC), summing to 14 min.", "r²SCAN+rVV10 single point, 2 runs (6 atoms): 12 s (96 k-points) and 22 s (324 k-points) on 4 vCPUs (AMD EPYC).", "Together these used 5.2 vCPU-hours.", "Its runs, timed or not, include those on the perfect crystal, but not any shared ones behind its element's energy."]}}